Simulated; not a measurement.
{"material": "amorphous Ga₂₂Sb₆Te₇₂", "family": "selector and phase-change alloys", "design": {"base": "Te", "second": "Sb", "second_percent": 6, "third": "Ga", "third_percent": 22, "fourth": null, "fourth_percent": 0}, "nominal_atomic_percent": {"Ga": 22.0, "Sb": 6.0, "Te": 72.0}, "method": "One cell of this glass, which learned potentials quenched from the melt and DFT then relaxed. One cell's values scatter about the glass's. The melts were cooled under a load, which was chosen to bring six trial glasses near their measured densities. So fast a quench leaves more disorder than a real glass has, and the composition may really crystallise or unmix. VASP then calculated the cells in r²SCAN+rVV10 at one k-point, without spin. A cell counts as relaxed if no force is over 0.15 eV/Å. A learned potential proposes how the ions follow a strain or a field, and directions in which it slides are pinned. That can leave one cell's modulus a fifth too high. The moduli are Voigt's averages, an upper bound. Neighbours are counted within 0.4 Å of the sum of their covalent radii but not across four-membered rings, and their means are over the atoms. The mean bond length averages each kind of bond's median. The formation energy is from the elements' crystals and molecules, whose runs had their own cutoff and k-meshes, with no correction. The electrons' responses are plain r²SCAN's. The spectrum is of independent electrons on a finer mesh, with the empty bands raised by HSE06's shift. Tauc's line is fitted where α is 100,000 to 400,000 per cm. The index is at 1550 nm, from that spectrum alone. The index leaves out the defects' absorption, below the Tauc gap or under 0.25 eV in r²SCAN. A nearly gapless cell's index can be a fifth from the others'.", "check_against_measurements": {"summary": "Against measurements on chalcogenide films and glasses, this method's mean error, and its root-mean-square error in a change, were: density 3% low and 4% (32 cases, and 1 with no value); Young's modulus 14% low and 20% (32 cases); index 7% high and 11% (18 cases); dielectric constant κ 4% high and 24% (8 cases, and 2 with no value); Tauc gap 22% low and 29% (27 cases). Over amorphous materials of all sorts, they were 1% high and 2% for 50 bond lengths, and 1% high and 13% for 53 coordination numbers. Between like materials the Tauc gap did no better than predicting no change. There were too few cases to judge dielectric constant κ. No formation energy or thermal conductivity was compared.", "properties": {"density": {"bar": "met", "least_change_taken_as_resolved": "10%"}, "Young's modulus": {"bar": "missed, with an error in a change of 20%, against a bar of 13% and 44% for predicting no change", "least_change_taken_as_resolved": "22%"}, "refractive index": {"bar": "missed, with an error in a change of 11%, against a bar of 3.5% and 22% for predicting no change", "least_change_taken_as_resolved": "13%"}, "mean bond length": {"bar": "missed, with an error in a change of 2.7% among films, against a bar of 2% and 22% for predicting no change", "least_change_taken_as_resolved": "4%"}, "mean coordination number": {"bar": "missed, with an error in a change of 13% (15% among films), against a bar of 10% and 69% for predicting no change", "least_change_taken_as_resolved": "17%"}}, "failed": {"Tauc gap, between like materials": "an error in a change of 29%, against a bar of 9% and 24% for predicting no change"}}, "atoms_in_the_cell": {"Ga": 22, "Sb": 6, "Te": 72}, "density_g_per_cm3": 5.516, "youngs_modulus_gpa": 25.809, "mean_coordination": 2.92, "mean_bond_length_angstrom": 2.754, "formation_energy_ev_per_atom": -0.144, "bulk_modulus_gpa": 18.757, "shear_modulus_gpa": 10.156, "failures": [], "structure_from_the_learned_potential": {"cubic_cell_side_angstrom": 15.04, "positions_angstrom": {"Ga": [[3.668, 9.473, 3.62], [10.494, 11.758, 9.529], [11.351, 14.296, 3.186], [0.344, 5.543, 11.973], [12.984, 5.531, 0.119], [9.057, 3.211, 10.538], [2.852, 5.752, 8.948], [8.177, 8.705, 10.68], [6.471, 4.17, 3.746], [7.718, 14.676, 9.88], [9.818, 4.213, 1.914], [1.224, 7.673, 5.989], [2.164, 9.019, 14.812], [13.474, 14.689, 8.349], [2.45, 11.623, 6.84], [11.867, 11.243, 1.312], [2.682, 8.672, 11.32], [5.484, 12.658, 4.848], [0.005, 14.43, 11.948], [7.575, 13.73, 1.889], [13.853, 10.994, 7.492], [9.511, 5.472, 13.315]], "Sb": [[11.085, 7.511, 3.802], [7.445, 5.016, 7.937], [5.948, 8.815, 13.704], [6.165, 1.097, 13.107], [13.9, 13.875, 14.952], [4.688, 1.611, 1.831]], "Te": [[13.123, 7.515, 1.879], [2.432, 4.143, 11.01], [12.846, 2.19, 7.822], [5.873, 8.139, 3.238], [0.36, 2.753, 9.3], [0.143, 8.062, 11.179], [2.781, 11.265, 11.842], [0.469, 6.2, 7.989], [0.926, 2.178, 14.073], [3.406, 9.181, 6.235], [4.693, 5.567, 2.279], [10.087, 5.106, 9.054], [8.432, 12.728, 8.095], [3.556, 12.074, 3.123], [7.954, 6.006, 5.058], [3.994, 0.139, 11.535], [6.911, 14.713, 4.211], [11.742, 9.834, 8.384], [6.346, 3.536, 10.5], [0.963, 11.478, 8.958], [10.89, 9.045, 0.327], [7.956, 14.007, 12.309], [13.673, 12.14, 11.863], [7.21, 10.629, 4.517], [13.237, 2.188, 5.06], [7.606, 2.293, 6.857], [8.713, 6.306, 0.729], [5.491, 14.418, 0.274], [3.866, 2.967, 14.528], [14.492, 11.294, 1.239], [1.614, 8.639, 2.31], [1.872, 14.43, 13.804], [12.076, 3.326, 1.096], [7.488, 6.534, 11.986], [1.136, 12.524, 4.768], [11.924, 6.537, 12.894], [0.5, 5.256, 14.594], [10.666, 0.917, 5.033], [2.281, 0.42, 2.67], [4.357, 7.764, 9.56], [13.41, 1.214, 12.964], [10.924, 11.787, 3.627], [6.208, 4.956, 0.001], [7.949, 2.496, 2.37], [9.791, 14.934, 1.026], [4.588, 13.076, 7.255], [9.617, 1.166, 8.928], [14.778, 9.504, 13.866], [1.507, 6.08, 3.914], [6.177, 10.245, 11.318], [7.142, 11.19, 1.714], [1.175, 2.917, 2.734], [4.438, 5.402, 6.753], [5.008, 2.909, 5.588], [3.487, 7.229, 13.418], [13.088, 4.479, 11.29], [8.804, 10.493, 13.994], [9.633, 2.904, 13.033], [12.701, 7.243, 6.059], [13.74, 15.025, 2.455], [1.134, 3.609, 5.441], [11.862, 13.892, 10.409], [5.515, 1.085, 9.267], [14.334, 9.417, 5.336], [8.364, 8.225, 8.135], [6.682, 10.468, 7.758], [0.889, 14.926, 9.44], [11.152, 13.083, 14.458], [13.411, 13.24, 6.216], [10.319, 10.026, 11.601], [3.895, 11.007, 14.384], [10.415, 4.783, 4.496]]}}, "structure_relaxed_by_dft": {"cubic_cell_side_angstrom": 15.106, "positions_angstrom": {"Ga": [[3.688, 9.501, 3.589], [10.555, 11.841, 9.499], [11.414, 14.364, 3.206], [0.318, 5.571, 12.018], [13.012, 5.593, 0.099], [9.167, 3.224, 10.67], [2.801, 5.772, 9.013], [8.215, 8.69, 10.677], [6.502, 4.167, 3.789], [7.747, 14.701, 9.967], [9.861, 4.229, 1.919], [1.239, 7.717, 5.989], [2.186, 9.135, 14.834], [13.527, 14.722, 8.363], [2.47, 11.614, 6.844], [11.931, 11.271, 1.328], [2.685, 8.688, 11.332], [5.52, 12.698, 4.851], [15.069, 14.464, 11.972], [7.612, 13.806, 1.938], [13.924, 11.057, 7.5], [9.508, 5.476, 13.421]], "Sb": [[11.1, 7.559, 3.78], [7.489, 4.95, 8.057], [5.937, 8.781, 13.745], [6.213, 1.091, 13.236], [13.932, 13.989, 15.066], [4.619, 1.699, 1.868]], "Te": [[13.177, 7.6, 1.853], [2.4, 4.161, 11.075], [12.914, 2.172, 7.879], [5.935, 8.153, 3.299], [0.309, 2.693, 9.361], [0.123, 8.087, 11.236], [2.806, 11.302, 11.821], [0.443, 6.192, 7.965], [0.922, 2.235, 14.17], [3.44, 9.194, 6.207], [4.728, 5.624, 2.329], [10.182, 5.099, 9.138], [8.487, 12.844, 8.084], [3.582, 12.115, 3.124], [8.003, 5.955, 5.149], [4.04, 0.192, 11.627], [6.977, 14.755, 4.263], [11.782, 9.901, 8.342], [6.431, 3.528, 10.635], [0.981, 11.494, 8.978], [10.964, 9.093, 0.253], [7.924, 14.015, 12.4], [13.663, 12.201, 11.881], [7.259, 10.67, 4.507], [13.399, 2.295, 5.119], [7.628, 2.22, 7.009], [8.723, 6.341, 0.751], [5.515, 14.533, 0.371], [3.837, 3.006, 14.575], [14.59, 11.406, 1.167], [1.614, 8.702, 2.254], [1.781, 14.52, 13.883], [12.164, 3.395, 1.133], [7.499, 6.511, 12.017], [1.192, 12.559, 4.759], [11.92, 6.542, 12.913], [0.466, 5.29, 14.656], [10.783, 1.048, 4.973], [2.313, 0.391, 2.729], [4.377, 7.766, 9.574], [13.473, 1.206, 13.05], [11.044, 11.831, 3.672], [6.179, 5.041, 0.026], [7.985, 2.538, 2.392], [9.846, 14.991, 1.041], [4.601, 13.078, 7.266], [9.664, 1.154, 9.057], [14.854, 9.599, 13.873], [1.436, 6.101, 3.922], [6.205, 10.199, 11.345], [7.257, 11.263, 1.713], [1.251, 2.911, 2.822], [4.481, 5.294, 6.898], [5.026, 2.868, 5.605], [3.457, 7.262, 13.464], [13.095, 4.452, 11.363], [8.894, 10.608, 13.998], [9.679, 2.907, 13.178], [12.787, 7.307, 5.988], [13.786, 0.093, 2.443], [1.127, 3.744, 5.562], [11.883, 13.977, 10.44], [5.56, 1.094, 9.343], [14.422, 9.49, 5.323], [8.388, 8.309, 8.104], [6.747, 10.565, 7.787], [0.873, 14.922, 9.468], [11.178, 13.097, 14.548], [13.493, 13.3, 6.221], [10.332, 10.098, 11.58], [3.98, 11.072, 14.354], [10.501, 4.811, 4.52]]}}, "run_times": ["melt and quench on a learned NEP in LAMMPS, and an anneal on PET-MAD-S 1.6, 6 runs (100 atoms): 930 to 1,132 s each on 4 vCPUs (AMD EPYC).", "r²SCAN+rVV10 relaxation in VASP, 6 runs (100 atoms): 748 to 1,669 s each on 16 vCPUs (AMD EPYC).", "r²SCAN response to a field in VASP, with no result, 3 runs: 169 to 18,190 s each on 16 vCPUs (AMD EPYC, Intel Xeon).", "r²SCAN+rVV10 elastic constants in VASP, 6 runs (100 atoms): 944 to 1,706 s each on 16 vCPUs (AMD EPYC).", "HSE06 levels in VASP, 4 runs (100 atoms): 179 to 306 s each on 16 vCPUs (AMD EPYC, Intel Xeon).", "r²SCAN optical spectrum in VASP, 4 runs (100 atoms): 540 to 1,161 s each on 16 vCPUs (AMD EPYC).", "r²SCAN response to a field in VASP (100 atoms): 2,999 s on 16 vCPUs (AMD EPYC).", "r²SCAN+rVV10 force constants in VASP (100 atoms): 864 s on 16 vCPUs (AMD EPYC)."]}